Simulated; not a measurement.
{"series": "Crystals in P4/nmm with 2+2 Au, 2 Sr and 2+2 X in the primitive cell: Hall coefficients", "what_changes": "the element X, and at times its site or the structure's type", "about": "These values are gathered from the members' own records, and the series may have further members that aren't given here. A pair of members is compared in the methods that have both. The methods disagree on it if two put it in opposite orders, each by more than any stated margin, and it's otherwise too close to tell if one is within that margin. Signs are counted likewise. A percentage is null where the mean size is within the margin. Agreement between methods doesn't show that they're right.", "quantities": [{"quantity": "the mean weak-field Hall coefficient at 295 K, for equal mean free paths, in 1e-10 m³/C", "methods_and_checks": ["Plane-wave PAW DFT, on perfect crystals at zero pressure, some of which may really be disordered, or stable only at another pressure or temperature. The main method is r²SCAN. Every method takes the main one's 0 K lattice. The transport is semiclassical, and the scattering isn't calculated: all states are assumed to have equal paths. The mean is a third of the Hall tensor's trace, and is negative for electrons. Our Hall coefficients missed their lab check, which was fixed beforehand for equal paths. In 15 nonmagnetic compounds at room temperature, two of them silicides and none an aluminide, the main method's differed from the measured ones by a median 59%, with one sign wrong, and 5 of 14 elements' signs were wrong too. For equal times the compounds' differed by 57%, with no sign wrong. With the phonons' own scattering they differed by 39%, with no sign wrong, in the 14 that gave a value. Most of the measurements are of films or were read off figures, and three doubtful ones were left out. Other studies of three of our worst misses, which we looked for only afterwards, differ from those used by up to tenfold and lie nearer to ours, so these figures may overstate our errors up to twofold."], "members": [{"member": "SrAu2Al2 (P4/nmm)", "note": "In HSE06 the program warned of a possible lower state, with a gap or unpaired spins, though true metals can get that warning too. None was searched for. The mean Hall coefficient's sign depends on the scattering: r²SCAN's for equal paths is the opposite of that for equal times, and so may be wrong. In r²SCAN its bands' parts of the mean Hall coefficient for equal paths nearly cancel, so unequal scattering could change even its sign. In r²SCAN its ρλ differs 3-fold between directions, so a polycrystal's Hall coefficient can lie far from this mean.", "r²SCAN": 0.103, "PBEsol": -0.099, "LAK": 0.204, "HSE06": 0.149, "r²SCAN with spin–orbit coupling": 0.105}, {"member": "SrAu2Ga2 (P4/nmm)", "note": "In HSE06 the program warned of a possible lower state, with a gap or unpaired spins, though true metals can get that warning too. None was searched for. The mean Hall coefficient's sign depends on the scattering: r²SCAN's for equal paths is the opposite of that for equal times, and so may be wrong. In r²SCAN its bands' parts of the mean Hall coefficient for equal paths nearly cancel, so unequal scattering could change even its sign. In r²SCAN its ρλ differs 2.9-fold between directions, so a polycrystal's Hall coefficient can lie far from this mean.", "r²SCAN": 0.427, "PBEsol": 0.36, "LAK": 0.682, "HSE06": 0.348, "r²SCAN with spin–orbit coupling": 0.822}, {"member": "SrAu2Sn2 (P4/nmm)", "note": "In HSE06 the program warned of a possible lower state, with a gap or unpaired spins, though true metals can get that warning too. None was searched for.", "r²SCAN": 2.82, "PBEsol": 2.7, "LAK": 2.83, "HSE06": 2.98, "r²SCAN with spin–orbit coupling": 2.44}], "agreement": {"margin": 0.05, "all methods": {"on_each_member's_sign": {"agree": 2, "disagree": 1}, "on_each_pair's_order": {"agree": 3, "disagree": 0}}, "PBEsol against r²SCAN": {"on_each_member's_sign": {"agree": 2, "disagree": 1}, "on_each_pair's_order": {"agree": 3, "disagree": 0}, "mean_difference": -0.13, "mean_absolute_difference_as_percent_of_the_mean_size": 11.6, "mean_absolute_difference_in_changes_between_members_as_percent_of_their_mean_size": 5.0}, "LAK against r²SCAN": {"on_each_member's_sign": {"agree": 3, "disagree": 0}, "on_each_pair's_order": {"agree": 3, "disagree": 0}, "mean_difference": 0.122, "mean_absolute_difference_as_percent_of_the_mean_size": 10.9, "mean_absolute_difference_in_changes_between_members_as_percent_of_their_mean_size": 9.0}, "HSE06 against r²SCAN": {"on_each_member's_sign": {"agree": 3, "disagree": 0}, "on_each_pair's_order": {"agree": 3, "disagree": 0}, "mean_difference": 0.0423, "mean_absolute_difference_as_percent_of_the_mean_size": 8.5, "mean_absolute_difference_in_changes_between_members_as_percent_of_their_mean_size": 8.8}, "r²SCAN with spin–orbit coupling against r²SCAN": {"on_each_member's_sign": {"agree": 3, "disagree": 0}, "on_each_pair's_order": {"agree": 3, "disagree": 0}, "mean_difference": 0.00567, "mean_absolute_difference_as_percent_of_the_mean_size": 23.2, "mean_absolute_difference_in_changes_between_members_as_percent_of_their_mean_size": 28.5}}}, {"quantity": "the mean weak-field Hall coefficient at 295 K, for equal relaxation times, in 1e-10 m³/C", "methods_and_checks": ["Plane-wave PAW DFT, on perfect crystals at zero pressure, some of which may really be disordered, or stable only at another pressure or temperature. The main method is r²SCAN. Every method takes the main one's 0 K lattice. The transport is semiclassical, and the scattering isn't calculated: all states are assumed to have equal times. The mean is a third of the Hall tensor's trace, and is negative for electrons. Our Hall coefficients missed their lab check, which was fixed beforehand for equal paths. In 15 nonmagnetic compounds at room temperature, two of them silicides and none an aluminide, the main method's differed from the measured ones by a median 59%, with one sign wrong, and 5 of 14 elements' signs were wrong too. For equal times the compounds' differed by 57%, with no sign wrong. With the phonons' own scattering they differed by 39%, with no sign wrong, in the 14 that gave a value. Most of the measurements are of films or were read off figures, and three doubtful ones were left out. Other studies of three of our worst misses, which we looked for only afterwards, differ from those used by up to tenfold and lie nearer to ours, so these figures may overstate our errors up to twofold."], "members": [{"member": "SrAu2Al2 (P4/nmm)", "note": "In HSE06 the program warned of a possible lower state, with a gap or unpaired spins, though true metals can get that warning too. None was searched for. The mean Hall coefficient's sign depends on the scattering: r²SCAN's for equal paths is the opposite of that for equal times, and so may be wrong. In r²SCAN its bands' parts of the mean Hall coefficient for equal paths nearly cancel, so unequal scattering could change even its sign. In r²SCAN its ρλ differs 3-fold between directions, so a polycrystal's Hall coefficient can lie far from this mean.", "r²SCAN": -1.42, "PBEsol": -1.46, "LAK": -1.16, "HSE06": -1.18, "r²SCAN with spin–orbit coupling": -1.1}, {"member": "SrAu2Ga2 (P4/nmm)", "note": "In HSE06 the program warned of a possible lower state, with a gap or unpaired spins, though true metals can get that warning too. None was searched for. The mean Hall coefficient's sign depends on the scattering: r²SCAN's for equal paths is the opposite of that for equal times, and so may be wrong. In r²SCAN its bands' parts of the mean Hall coefficient for equal paths nearly cancel, so unequal scattering could change even its sign. In r²SCAN its ρλ differs 2.9-fold between directions, so a polycrystal's Hall coefficient can lie far from this mean.", "r²SCAN": -0.418, "PBEsol": -0.595, "LAK": -0.224, "HSE06": -0.18, "r²SCAN with spin–orbit coupling": -0.211}, {"member": "SrAu2Sn2 (P4/nmm)", "note": "In HSE06 the program warned of a possible lower state, with a gap or unpaired spins, though true metals can get that warning too. None was searched for.", "r²SCAN": 3.47, "PBEsol": 3.4, "LAK": 3.31, "HSE06": 3.76, "r²SCAN with spin–orbit coupling": 2.6}], "agreement": {"margin": 0.05, "all methods": {"on_each_member's_sign": {"agree": 3, "disagree": 0}, "on_each_pair's_order": {"agree": 3, "disagree": 0}}, "PBEsol against r²SCAN": {"on_each_member's_sign": {"agree": 3, "disagree": 0}, "on_each_pair's_order": {"agree": 3, "disagree": 0}, "mean_difference": -0.0957, "mean_absolute_difference_as_percent_of_the_mean_size": 5.4, "mean_absolute_difference_in_changes_between_members_as_percent_of_their_mean_size": 2.8}, "LAK against r²SCAN": {"on_each_member's_sign": {"agree": 3, "disagree": 0}, "on_each_pair's_order": {"agree": 3, "disagree": 0}, "mean_difference": 0.098, "mean_absolute_difference_as_percent_of_the_mean_size": 11.6, "mean_absolute_difference_in_changes_between_members_as_percent_of_their_mean_size": 8.6}, "HSE06 against r²SCAN": {"on_each_member's_sign": {"agree": 3, "disagree": 0}, "on_each_pair's_order": {"agree": 3, "disagree": 0}, "mean_difference": 0.256, "mean_absolute_difference_as_percent_of_the_mean_size": 14.5, "mean_absolute_difference_in_changes_between_members_as_percent_of_their_mean_size": 1.1}, "r²SCAN with spin–orbit coupling against r²SCAN": {"on_each_member's_sign": {"agree": 3, "disagree": 0}, "on_each_pair's_order": {"agree": 3, "disagree": 0}, "mean_difference": -0.114, "mean_absolute_difference_as_percent_of_the_mean_size": 26.3, "mean_absolute_difference_in_changes_between_members_as_percent_of_their_mean_size": 24.3}}}, {"quantity": "the transverse magnetoresistance at 295 K, in 10 T and for a path of 10 nm, in %", "methods_and_checks": ["Plane-wave PAW DFT, on perfect crystals at zero pressure, some of which may really be disordered, or stable only at another pressure or temperature. The main method is r²SCAN. Every method takes the main one's 0 K lattice. The transport is semiclassical, and the scattering isn't calculated: all states are assumed to have equal paths. It's a mean over three axes at right angles, and has no lab check."], "members": [{"member": "SrAu2Al2 (P4/nmm)", "note": "In HSE06 the program warned of a possible lower state, with a gap or unpaired spins, though true metals can get that warning too. None was searched for.", "r²SCAN": 2.9, "PBEsol": 3.0, "LAK": 2.8, "HSE06": 2.8, "r²SCAN with spin–orbit coupling": 2.3}, {"member": "SrAu2Ga2 (P4/nmm)", "note": "In HSE06 the program warned of a possible lower state, with a gap or unpaired spins, though true metals can get that warning too. None was searched for.", "r²SCAN": 2.6, "PBEsol": 2.9, "LAK": 2.4, "HSE06": 2.7, "r²SCAN with spin–orbit coupling": 2.3}, {"member": "SrAu2Sn2 (P4/nmm)", "note": "In HSE06 the program warned of a possible lower state, with a gap or unpaired spins, though true metals can get that warning too. None was searched for.", "r²SCAN": 3.1, "PBEsol": 3.3, "LAK": 3.1, "HSE06": 3.1, "r²SCAN with spin–orbit coupling": 2.8}], "agreement": {"margin": 0.01, "all methods": {"on_each_member's_sign": {"agree": 3, "disagree": 0}, "on_each_pair's_order": {"agree": 2, "disagree": 0, "too_close_to_tell": 1}}, "PBEsol against r²SCAN": {"on_each_member's_sign": {"agree": 3, "disagree": 0}, "on_each_pair's_order": {"agree": 3, "disagree": 0}, "mean_difference": 0.2, "mean_absolute_difference_as_percent_of_the_mean_size": 7.0, "mean_absolute_difference_in_changes_between_members_as_percent_of_their_mean_size": 40.0}, "LAK against r²SCAN": {"on_each_member's_sign": {"agree": 3, "disagree": 0}, "on_each_pair's_order": {"agree": 3, "disagree": 0}, "mean_difference": -0.1, "mean_absolute_difference_as_percent_of_the_mean_size": 3.5, "mean_absolute_difference_in_changes_between_members_as_percent_of_their_mean_size": 40.0}, "HSE06 against r²SCAN": {"on_each_member's_sign": {"agree": 3, "disagree": 0}, "on_each_pair's_order": {"agree": 3, "disagree": 0}, "mean_difference": 0.0, "mean_absolute_difference_as_percent_of_the_mean_size": 2.3, "mean_absolute_difference_in_changes_between_members_as_percent_of_their_mean_size": 40.0}, "r²SCAN with spin–orbit coupling against r²SCAN": {"on_each_member's_sign": {"agree": 3, "disagree": 0}, "on_each_pair's_order": {"agree": 2, "disagree": 0, "too_close_to_tell": 1}, "mean_difference": -0.4, "mean_absolute_difference_as_percent_of_the_mean_size": 14.0, "mean_absolute_difference_in_changes_between_members_as_percent_of_their_mean_size": 60.0}}}]}